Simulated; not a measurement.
{"formula": "NbO", "space_group": "Pm-3m", "property": "lattice thermal conductivity", "of": {"temperature_K": 300}, "method": {"name": "the phonons' Boltzmann equation with three-phonon, four-phonon and isotope scattering but none by electrons, and wave-like tunnelling between branches, on forces from r²SCAN", "program": "The DFT code, phono3py 4.13 and FourPhonon 1.3, with our own scripts for the force constants", "known_error": "In our test on six metals, against the lattice's part in published calculations that have the electrons' scattering, three came within 15% and three were about 2 to 4 times too high, and four carbides and nitrides that we checked for their high values were 4 to 9 times too high."}, "notes": ["The conductivity is a mean over directions, for the perfect lattice as it is at 0 K, whether or not that survives to this temperature.", "The force constants were fitted to the forces in 78 randomly displaced supercells, without the long-range forces of Born charges, which need a gap.", "In r²SCAN the crystal has no gap, or one of under 0.1 eV. Heat that electrons carry, which is most of a good metal's, is left out, and so is their scattering of phonons. In our test, InAs, InSb and black phosphorus, whose calculated gaps are under 0.1 eV, came within 13% of their measured conductivities. Cu, TiC and θ-TaN came within 15% of the lattice's part in published calculations that have that scattering, but W was 4 times as high. Al was about 2 to 3.5 times as high as published even without it.", "The strongest bonds set the cubic forces' share, which says little of a loosely held atom.", "The carriers' medians are weighted by the heat that each mode carries, and that of the free path needn't be the product of the other two. These medians follow whichever modes still carry the heat, so more scattering can raise them.", "Branches are counted from the lowest at each wavevector.", "The phonons' mesh has 2,197 wavevectors, and a listed mode's share of the heat is that of all its equivalent wavevectors together. The modes nearest Γ also stand for the longer waves that the mesh misses, so their shares, and those of the lowest frequencies, depend on the mesh. The four-phonon rates are sampled at random, so the lifetime and share of a mode that is scattered mostly that way can be far off.", "Tunnelling between branches is in the conductivity, and is left out of the shares of the heat and of the medians. Tunnelling isn't calculated again for any figure in grains, with one isotope or without four-phonon scattering.", "The grains' walls are taken to scatter every phonon.", "The heat capacity and the diffusivity too are the vibrations' alone.", "The supercells' electrons are smeared by 0.2 eV, which weakens any anomaly that comes from the Fermi surface.", "Wavevectors q are in the reciprocal axes of the conventional cell."], "caution": "Some of these results are doubtful; see the notes after them.", "structure": {"cell": {"a": 4.218}, "sites": [["Nb", "3c", 0, 0.5, 0.5], ["O", "3d", 0.5, 0, 0]], "relaxed_in": "r²SCAN", "starting_structure": "a measured one from the Crystallography Open Database"}, "values": {"conductivity_W_per_m_K": 40, "isotopically_pure_conductivity_W_per_m_K": 41, "conductivity_in_100_nm_grains_W_per_m_K": 25, "lattice_thermal_diffusivity_mm2_per_s": 15, "isochoric_heat_capacity_MJ_per_m3_K": 2.67, "heat_carriers": {"median_free_path_nm": 51, "median_speed_km_per_s": 3.1, "median_lifetime_ps": 18, "percent_of_heat_capacity_that_carries_half_the_heat": 6.9}, "frequency_below_which_heat_is_carried_cm-1": {"50%": 161, "90%": 241}, "percent_of_heat_by_frequency_cm-1": {"0 to 100": 23, "100 to 200": 51, "200 to 300": 18, "300 to 400": 1, "400 to 500": 0, "500 to 600": 6}, "percent_of_heat_by_branch": {"1": 19, "2": 12, "3": 15, "4": 4, "5": 7, "6": 5, "7 to 18": 37}, "modes_that_carry_the_most_heat": [{"branch": 3, "at": "q = (1/13, 1/13, 0)", "equivalent_wavevectors": 12, "frequency_cm-1": 65, "speed_km_per_s": 7.3, "lifetime_ps": 49, "percent_of_heat": 3.1}, {"branch": 3, "at": "q = (1/13, 1/13, 1/13)", "equivalent_wavevectors": 8, "frequency_cm-1": 76, "speed_km_per_s": 7.0, "lifetime_ps": 52, "percent_of_heat": 1.8}, {"branch": 3, "at": "q = (1/13, 0, 0)", "equivalent_wavevectors": 6, "frequency_cm-1": 51, "speed_km_per_s": 8.1, "lifetime_ps": 32, "percent_of_heat": 1.5}, {"branch": 1, "at": "q = (1/13, 0, 0)", "equivalent_wavevectors": 6, "frequency_cm-1": 23, "speed_km_per_s": 3.8, "lifetime_ps": 130, "percent_of_heat": 1.3}, {"branch": 2, "at": "q = (1/13, 0, 0)", "equivalent_wavevectors": 6, "frequency_cm-1": 23, "speed_km_per_s": 3.8, "lifetime_ps": 130, "percent_of_heat": 1.3}, {"branch": 3, "at": "q = (2/13, 2/13, 1/13)", "equivalent_wavevectors": 24, "frequency_cm-1": 128, "speed_km_per_s": 5.7, "lifetime_ps": 23, "percent_of_heat": 1.3}, {"branch": 3, "at": "q = (2/13, 1/13, 1/13)", "equivalent_wavevectors": 24, "frequency_cm-1": 109, "speed_km_per_s": 6.5, "lifetime_ps": 16, "percent_of_heat": 1.2}, {"branch": 1, "at": "q = (2/13, 1/13, 0)", "equivalent_wavevectors": 24, "frequency_cm-1": 51, "speed_km_per_s": 3.6, "lifetime_ps": 44, "percent_of_heat": 1.2}], "heat_capacity_weighted_anharmonic_linewidth_percent_of_frequency": 0.34, "cubic_forces_at_classical_thermal_displacements_percent_of_harmonic": 14, "four_phonon_percent_of_heat_carrying_phonons_scattering": 17, "tunnelling_percent_of_conductivity": 1}, "ground_state": {"method": "r²SCAN", "program": "dft", "energy_above_hull_meV_per_atom": 0, "magnetic_order": "none"}, "notes_on_the_results": {"notes": ["Its phonons live so long that scattering by electrons, which is left out, may well dominate. So the conductivity may be several times too high, and fall too fast with temperature.", "The conductivity would be 27% higher without four-phonon scattering, and 5% lower in the relaxation-time approximation.", "Our own correction for the longest sound waves, which phono3py's mesh samples poorly, gives 4% of the conductivity.", "A separate calculation of its harmonic spectrum, by frozen waves, found no imaginary mode at its own wavevectors."]}, "run_times": {"this_property": ["Drawing of randomly displaced supercells: 1 s on 4 vCPUs (Intel Xeon).", "r²SCAN single point, 66 runs: from 6 s (24 atoms, 48 k-points) to 43 s (30 atoms, 120 k-points) on 16 vCPUs, summing to 13 min.", "r²SCAN single point, 16 runs (18 atoms): from 22 s (4×4×4 k-mesh) to 63 s (72 k-points) on 4 vCPUs, summing to 8.9 min.", "phono3py and FourPhonon, phonon Boltzmann transport with three-phonon scattering and randomly sampled four-phonon processes, after a fit of force constants to given forces (6 atoms, 2,197 three-phonon q-points): 98 s on 16 vCPUs (AMD EPYC).", "Together these used 4.4 vCPU-hours."]}}